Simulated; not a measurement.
{"formula": "ZnAl2S4", "space_group": "Pm", "property": "band gap", "method": {"name": "HSE06, without phonons or spin–orbit coupling, but for the values that name the coupling", "program": "dft", "known_error": "In our tests on 150 semiconductors to which it gave 1 to 4 eV, HSE06 missed the measured gap by 0.3 eV on average, and was up to about 1 eV too narrow in ionic ones."}, "values": {"band_gap_eV": 3.03, "gap_type": "direct", "valence_top_at": "Γ", "conduction_bottom_at": "Γ", "least_direct_gap_eV": 3.03, "band_gap_with_spin_orbit_eV": 3.03}, "measured": ["Measured on ZnAl2S4 (spinel, Fd-3m): band gap 3.42 eV.", "Measured on ZnAl2S4 (layered hexagonal): band gap 4.36 eV."], "structure": {"cell": {"a": 6.11, "b": 3.658, "c": 6.55, "beta": 90.26}, "sites": [["Zn", "1a", 0, 0, 0], ["Al", "1b", 0.011, 0.5, 0.4834], ["Al", "1b", 0.4666, 0.5, 0.8045], ["S", "1a", 0.3791, 0, 0.9956], ["S", "1a", 0.8598, 0, 0.3278], ["S", "1b", 0.3672, 0.5, 0.487], ["S", "1b", 0.8548, 0.5, 0.8112]], "relaxed_in": "r²SCAN", "starting_structure": "a calculated one from the Materials Project"}, "ground_state": {"method": "r²SCAN", "program": "dft", "energy_above_hull_meV_per_atom": 65, "band_gap_eV": 2.46, "magnetic_order": "none"}, "notes_on_the_results": {"notes": ["Spin–orbit coupling doesn't change the gap in r²SCAN on this structure, and so is taken not to change HSE06's.", "The remaining notes are on the crystal's structure and ground state.", "The crystal lies 65 meV per atom above another structure of this formula, a measured one (COD 2310489) in space group Fd-3m."]}, "run_times": {"this_property": ["HSE06 single point with band energies (7 atoms, 72 k-points, bands at 5 k-points): 11 s on 16 vCPUs (Intel Xeon).", "r²SCAN+SOC single point with band energies (7 atoms, 60 k-points, with a search for the band edges over many further k-points): 52 s on 16 vCPUs (Intel Xeon).", "Together these used 17 vCPU-minutes.", "Of these, the runs added for a study of the band edges with spin–orbit coupling (methods run: r²SCAN+SOC) used 14 vCPU-minutes.", "A calculation may also rest on runs that weren't added for it."]}}